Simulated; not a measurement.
{"formula": "Cs2WO4", "space_group": "Pnma", "property": "Bader charges", "method": {"name": "r²SCAN, with Bader's analysis of the density", "program": "our DFT code", "known_error": "In our tests on over 100 crystals, our DFT code's and VASP's mean charges of an element differed by 0.01 e in the median, and by about 0.3 e at most, in perchlorates, where our DFT code's match a calculation with all the electrons."}, "notes": ["A Bader charge is not an oxidation state: in a salt it's usually smaller, and in an alloy it also counts how the atoms share the space.", "Our own script averages the atoms' charges, and gives any maximum of the density on a bond between two like atoms of a non-metal or metalloid to those atoms.", "The values leave out spin–orbit coupling.", "The remaining notes are on the crystal's structure and ground state.", "In a wide-gap oxide of Ti, V, Nb, Ta, Mo or W, the gap in r²SCAN is typically 0 to 15% below the measured edge of absorption, by our tests."], "values": {"mean_charges_e": {"Cs": 0.89, "W": 2.85, "O": -1.16}, "mean_basin_volumes_Å3": {"Cs": 36.4, "W": 11.8, "O": 19.9}}, "structure": {"cell": {"a": 8.555, "b": 6.575, "c": 11.686}, "sites": [["Cs", "4c", 0.0084, 0.25, 0.208], ["Cs", "4c", 0.3298, 0.25, 0.9163], ["W", "4c", 0.2767, 0.25, 0.5784], ["O", "4c", 0.2056, 0.25, 0.4348], ["O", "4c", 0.4845, 0.25, 0.5792], ["O", "8d", 0.2056, 0.0281, 0.6489]], "relaxed_in": "r²SCAN", "starting_structure": "a calculated one from the Materials Project"}, "ground_state": {"method": "r²SCAN", "program": "our DFT code", "energy_above_hull_meV_per_atom": 0, "magnetic_order": "none"}, "run_times": {"this_property": ["Our DFT code, r²SCAN single point with Bader charges (28 atoms, 72 k-points): 19 s on 16 vCPUs (AMD EPYC)."]}}